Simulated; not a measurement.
{"material": "amorphous Si₅₇H₄₃ at 1.769 g/cm³", "nominal_atomic_percent": {"H": 43.0, "Si": 57.0}, "how_its_cells_were_made": "Learned potentials (NEPs) cooled 6 melts of about 144 atoms (starting temperature 2100 to 2400 K) at 4.7 to 320 K/ps, at the stated density. Of several coolings of each, the amorphous one of lowest energy was annealed by the learned potential PET-MAD. The amorphous ones were 6 from NEP89. VASP, in r²SCAN+rVV10 without spin, then relaxed each glass's atoms at 0 K. Springs hindered gas molecules from forming while it was hot. The density is an input. So fast a quench leaves far more dangling bonds than a real film has, and the composition may really crystallise or unmix.", "cell": "Number 4 of 6. One cell's values scatter about the glass's.", "atoms_in_the_cell": {"H": 62, "Si": 82}, "structure": {"method": "A learned potential's quench, last relaxed in r²SCAN+rVV10 by our DFT code.", "cubic_cell_side_angstrom": 13.046, "positions_angstrom": {"H": [[9.16, 1.96, 9.14], [3.74, 2.65, 8.63], [9.65, 9.65, 1.8], [9.13, 7.93, 12.12], [7.09, 2.71, 6.36], [2.53, 10.99, 9.02], [12.6, 11.8, 5.19], [6.66, 7.61, 4.42], [2.16, 12.64, 5.33], [7.4, 9.56, 4.78], [3.28, 1.46, 5.74], [5.58, 11.52, 7.68], [10.82, 1.0, 3.5], [6.35, 0.49, 12.3], [6.1, 1.92, 10.35], [9.83, 5.37, 2.36], [4.83, 12.7, 5.82], [10.66, 8.28, 7.35], [2.28, 9.29, 0.45], [6.69, 4.35, 9.67], [9.98, 6.97, 10.43], [8.03, 8.35, 10.33], [5.3, 1.75, 6.97], [11.19, 8.89, 12.81], [11.14, 3.27, 1.89], [8.5, 0.94, 5.08], [5.83, 7.69, 12.7], [5.68, 9.84, 11.53], [8.67, 2.13, 3.0], [7.54, 0.3, 8.04], [8.29, 2.4, 0.95], [13.02, 4.01, 0.59], [3.78, 8.7, 4.48], [5.03, 7.27, 6.34], [5.3, 10.2, 9.19], [8.25, 4.58, 7.26], [8.98, 3.6, 5.17], [6.26, 12.49, 9.91], [1.93, 10.53, 6.94], [6.95, 9.4, 1.56], [10.89, 4.76, 4.88], [9.5, 7.52, 1.35], [0.55, 8.54, 12.2], [6.6, 9.31, 7.14], [7.6, 5.64, 5.35], [11.7, 2.9, 4.71], [6.7, 3.96, 2.2], [2.85, 7.7, 11.57], [10.73, 0.98, 1.31], [11.92, 8.08, 9.55], [3.2, 1.22, 1.71], [4.38, 12.75, 11.13], [9.58, 11.94, 0.43], [4.98, 11.42, 3.87], [5.91, 5.54, 7.78], [4.55, 10.3, 5.91], [12.34, 9.66, 1.15], [8.82, 6.04, 12.99], [1.41, 12.97, 10.57], [7.49, 10.98, 8.51], [2.07, 1.92, 10.2], [2.18, 0.01, 7.69]], "Si": [[12.22, 11.1, 1.56], [12.67, 12.42, 12.75], [11.0, 5.59, 7.85], [1.06, 10.98, 2.95], [9.91, 7.64, 4.53], [4.59, 2.17, 5.73], [4.42, 12.58, 3.09], [9.87, 2.03, 7.82], [3.09, 8.38, 10.27], [2.41, 2.98, 9.22], [10.57, 12.91, 7.28], [6.92, 7.63, 9.63], [1.69, 3.6, 3.35], [5.4, 3.22, 2.18], [12.59, 6.85, 9.02], [8.25, 2.93, 12.6], [8.09, 11.89, 2.97], [11.73, 3.44, 8.32], [12.21, 12.81, 9.0], [11.45, 4.15, 10.55], [10.27, 6.79, 2.38], [0.62, 4.8, 1.67], [2.22, 12.75, 3.85], [0.52, 1.31, 0.71], [5.47, 11.43, 6.21], [3.86, 5.08, 12.11], [2.85, 1.51, 0.28], [9.33, 11.99, 10.53], [7.94, 1.04, 3.69], [0.52, 6.23, 5.54], [1.66, 10.2, 9.95], [1.12, 7.45, 7.43], [12.58, 6.84, 1.87], [7.51, 12.33, 9.12], [5.58, 6.3, 0.14], [0.07, 9.59, 4.62], [3.55, 12.56, 12.36], [4.58, 3.02, 12.99], [6.9, 10.85, 1.16], [0.22, 5.65, 10.93], [10.49, 2.47, 11.83], [0.95, 1.43, 2.99], [8.43, 3.31, 6.51], [7.53, 8.18, 7.44], [9.96, 9.15, 12.02], [1.55, 4.15, 5.65], [2.8, 9.95, 1.69], [7.46, 5.47, 10.29], [2.34, 5.96, 0.59], [11.43, 2.23, 0.87], [3.15, 8.23, 3.21], [12.39, 0.06, 5.88], [4.57, 11.43, 1.08], [6.3, 1.91, 11.82], [3.87, 4.53, 3.3], [5.26, 9.17, 10.26], [7.75, 7.13, 5.32], [9.74, 5.64, 9.79], [1.52, 11.83, 11.55], [11.16, 0.29, 11.09], [10.77, 9.82, 4.63], [3.89, 4.42, 5.65], [7.65, 5.22, 12.6], [8.7, 11.07, 12.62], [4.68, 6.06, 7.13], [0.51, 7.16, 12.79], [10.44, 9.99, 9.86], [10.15, 10.8, 2.62], [2.44, 5.04, 10.21], [9.58, 9.2, 7.84], [0.82, 0.6, 7.56], [11.22, 6.03, 5.59], [5.64, 1.45, 3.69], [0.9, 7.6, 3.68], [12.01, 1.54, 4.2], [7.54, 11.01, 5.11], [12.61, 10.49, 8.92], [4.08, 6.47, 2.05], [0.81, 2.91, 7.52], [9.58, 10.98, 6.34], [0.68, 9.71, 6.91], [2.98, 6.7, 8.63]]}}, "density": {"method": "It's an input.", "g_per_cm3": 1.77}, "pressure": {"method": "The static pressure at that density, in r²SCAN+rVV10 by our DFT code.", "known_error": "It was within 1.5 GPa of VASP's in 19 films. It depends on the quench, and isn't a prediction of a deposited film's stress.", "gpa": 1.3}, "thermal_conductivity": {"method": "Calculated by the harmonic theory of Allen and Feldman, in r²SCAN+rVV10 without spin, by our plane-wave PAW DFT code. That relaxed the cell's atoms again at its volume, to 0.003 eV/Å, and found its force constants by perturbation theory, at 500 eV and the k-point (¼, ¼, ¼). They were interpolated to 4×4×4 wavevectors, with the long-ranged forces of the Born charges. A mode's diffusivity sums its couplings to the others by the heat flux, and we gave that sum's delta function a Gaussian's standard deviation of 1.1 meV, which is four spacings of the lower half of the modes. The modes have Bose–Einstein statistics, and the structure is frozen at every temperature. Anharmonicity, the long free paths of sound waves, any electrons' heat and a film's interfaces are left out.", "known_error": "It failed its check, and can read far too low. For 17 films of silicon nitride, silicon and carbon at room temperature, it gave a median 0.7 of the measured value, and 0.4 to 1.0 for eight in ten. It told them apart no better than one constant does. Hydrogenated silicon came out at a third of the measured value, and a bulk diamond-like carbon at under a tenth. Three carbon films read 0.8 to 1.5 at room temperature, and 0.4 to 0.9 at 100 K.", "at_300_k_w_per_m_k": 0.446, "along_x_y_and_z_at_300_k_w_per_m_k": [0.455, 0.403, 0.479], "by_temperature_w_per_m_k": {"100 K": 0.279, "150 K": 0.35, "200 K": 0.395, "250 K": 0.425, "300 K": 0.446, "400 K": 0.47, "500 K": 0.484, "600 K": 0.492}}, "dielectric_response": {"method": "Perturbation theory in r²SCAN+rVV10 by our DFT code, on a shifted 2×2×2 mesh, with the ions' part from the harmonic modes at Γ. One soft mode can dominate that part in a cell.", "known_error": "These weren't checked against measurements, and defect levels in a quenched cell's gap can inflate them. In 16 cells the electronic constant was a median 7% above that of a method in VASP, and the static one 11%.", "electronic_dielectric_constant": 7.52, "static_dielectric_constant": 8.65, "mean_born_charges_e": {"H": -0.53, "Si": 0.4}}, "run_times": ["r²SCAN+rVV10 relaxation, perturbation theory with a field and Allen–Feldman sums in our DFT code (144 atoms): 2,130 s on 16 vCPUs (AMD EPYC)."]}